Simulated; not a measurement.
{"film": "amorphous In–Ga–Zn oxide (In:Ga:Zn = 2:1:1)", "defect": "one added H", "method": "Plane-wave PAW DFT in VASP 6.6.1, with the potentials In_d, Ga_d_GW, Zn, O and H, at 450 eV, in a periodic amorphous cell of about 72 metal atoms, made self-consistent at the one k-point (¼, ¼, ¼). Each run begins with a rough one in PBEsol, which in a charged cell gives a BRMIX warning, as it starts from neutral atoms. Every run is a single point at a structure that r²SCAN relaxed in our DFT code, in a cell that a learned potential had quenched. A defect's structure is a minimum from a search about one site. It needn't be the lowest there, nor its charge the stable one. The cell has one defect for about 100 O, and a uniform background cancels any charge. Its O are matched to the perfect film's by the least movement, which also names any vacant site, and a distance from the defect is from the nearest of that site and its H. r²SCAN and LAK are meta-GGAs, and HSE06 is a screened hybrid. A quadrupole coupling, as NMR sees it, is C_Q = eQV_zz/h, where V_zz is the largest principal value in size of the electric field gradient at the nucleus, with the atoms at rest and no spin. η is that tensor's asymmetry, from 0 to 1, and near 1 the sign of C_Q means little. Q is 2.85783 for ²H, −25.58 for ¹⁷O, 772 for ¹¹⁵In, 107 for ⁷¹Ga and 122 for ⁶⁷Zn, in mb (Pyykkö, Mol. Phys. 116, 1328, 2018), the last good to 8%. The cores are frozen, so their polarisation is left out. The atoms described are any H, any hydroxyl's O, the nearest metal to any H on metal and, where electrons are trapped, the nearby metal or pair of metals whose spheres gain most s electrons in r²SCAN. Beside an H, those must also match the metals that hold the electrons in our DFT code. If that leaves no O or no metal, the most changed one is added, which is that within 4 Å whose 1s level the defect moves most, up or down. In, Ga and Zn count as bonded to O within 2.65, 2.35 and 2.5 Å, and to H within 2.45, 2.2 and 2.25, and H to O within 1.3.", "film's_making": "The film is modelled by 8 cubic, periodic and stoichiometric cells of 171 atoms, with no surface and no hydrogen of their own. A learned potential cooled each from a melt, at 10 K/ps from 1,900 to 700 K, at no pressure. r²SCAN relaxed the cells to zero pressure, though a cube keeps a shear stress of about 1 GPa, and aged them: it put a vacancy (neutral, and +2) or a proton at each O, or a hydride beside each metal atom, relaxed, undid that and relaxed again, and kept any form that was over 0.04 eV lower with no O–O or metal–metal bond. A wider search can still find lower ones. A sputtered or ALD film isn't made so, and its structure may differ.", "known_errors": "Against PySCF's r²SCAN with all electrons in 11 small molecules, the gradients at In, Ga and Zn were on average 10 to 12% too small with the usual potentials, and 2 to 4% with semicore ones, which free the next s and p shells. With either they were about 4% too small at O, and 3% too large at H. In four cells of amorphous InGaZnO₄, semicore potentials raised In's by 10%, Ga's by 9% and Zn's by 4%. No value here is corrected for that. In five defects' cells with the usual potentials, a cutoff of 600 eV or four k-points moved an element's in r²SCAN by under 1% on average. No larger cell was tried, and no second code has repeated a film.", "lab_check": "Against seven measured couplings of Zn, Ga and O in crystalline oxides and hydroxides, r²SCAN's median miss was 20%, which misses our bar of 15%, LAK's 20% and HSE06's 18%. r²SCAN's were 20 to 26% too small at three Ga, 43% at the one Zn, and up to 17% too large at three O. With semicore potentials, which we tried afterwards, its median miss was 18%. We found none at In or H, or in a film.", "series": "Quadrupole couplings: added H atoms in amorphous In–Ga–Zn oxide (In:Ga:Zn = 2:1:1)", "cell": {"name": "cell 6, site 131", "atoms_with_no_defect": "In36 Ga18 Zn18 O99", "side_Å": 13.0, "film's_density_g/cm³": 6.1}, "charge": "+1", "hydrogen_is": "a hydroxyl", "atoms_within_4_Å_of_the_defect_or_described_below,_by_their_numbers_in_this_cell,_xyz_in_Å": "H 171: 0.00 0.00 0.00; O 82: 0.43 -0.41 0.82; O 151: -0.83 0.93 -0.94; Ga 38: 1.78 -1.69 0.54; In 28: -2.39 0.91 0.44; In 31: 0.84 2.36 -0.72; Zn 63: -0.86 -1.66 2.04; O 77: 1.72 -1.82 -1.26; In 24: 1.10 0.67 2.60; O 152: -1.60 -2.48 0.44; O 78: 0.98 2.49 1.35; O 146: 2.70 1.17 -0.81; In 17: -0.03 -2.21 -2.35; O 157: -2.45 -0.39 2.13; O 117: 0.53 -0.44 -3.26; In 16: 2.43 -0.09 -2.40; In 25: -0.96 1.17 -3.14; O 93: 0.75 -1.42 3.13; O 107: 3.12 -0.94 1.52; O 131: 0.80 2.18 -2.86; O 114: -3.66 -0.58 -0.63; O 105: -2.12 2.88 1.21; O 130: 1.44 -3.47 0.95", "about_this_form": ["A wider search in r²SCAN has since found a lower form at this site and charge."], "nuclei": [{"nucleus": "²H of atom 171", "is": "a hydroxyl's H", "neighbours_(and_how_many_O_each_metal_has)": "nearest O at 1.012 and 1.56 Å; its O has Ga at 1.89 Å (4 O), Zn at 2.17 Å (5 O), In at 2.19 Å (5 O)", "C_Q_MHz": {"r²SCAN": 0.161, "LAK": 0.157, "HSE06": 0.161}, "η": {"r²SCAN": 0.05, "LAK": 0.05, "HSE06": 0.05}}, {"nucleus": "¹⁷O of atom 82", "is": "a hydroxyl's O", "neighbours_(and_how_many_O_each_metal_has)": "Ga at 1.89 Å (4 O), Zn at 2.17 Å (5 O), In at 2.19 Å (5 O); H at 1.012 Å", "from_the_defect_Å": 1.01, "in_the_perfect_film": "Ga at 1.86 Å (4 O), In at 2.10 Å (5 O), Zn at 2.12 Å (4 O), In at 2.53 Å (6 O)", "moved_from_there_Å": 0.23, "in_the_perfect_film_in_r²SCAN": {"C_Q_MHz": -2.4, "η": 0.3}, "C_Q_MHz": {"r²SCAN": -4.55, "LAK": -4.73, "HSE06": -4.61}, "η": {"r²SCAN": 0.82, "LAK": 0.76, "HSE06": 0.84}}, {"nucleus": "¹¹⁵In of atom 31", "is": "the most changed metal within 4 Å", "neighbours": "O at 2.08, 2.15, 2.21, 2.21, 2.23 and 2.37 Å; nearest metal In at 3.04 Å", "from_the_defect_Å": 2.6, "in_the_perfect_film": "O at 2.06, 2.12, 2.12, 2.33, 2.35 and 2.53 Å; nearest metal In at 3.20 Å", "moved_from_there_Å": 0.54, "in_the_perfect_film_in_r²SCAN": {"C_Q_MHz": -274, "η": 0.51}, "C_Q_MHz": {"r²SCAN": -206, "LAK": -207, "HSE06": -218}, "η": {"r²SCAN": 0.54, "LAK": 0.53, "HSE06": 0.53}}], "other_atoms_within_4_Å": {"columns": "the atom (and its neighbours), its distance from the defect in Å, C_Q in MHz in the perfect film in r²SCAN, the same here in r²SCAN, LAK and HSE06, and η here in r²SCAN", "rows": ["O 151 (In3, was In4) 1.56 -2.55 2.97 2.63 3.23 0.73", "Ga 38 (4 O) 2.51 20.7 -18.1 -18.3 -18.8 0.98", "In 28 (5 O) 2.59 169 143 142 151 0.34", "Zn 63 (5 O, was 4 O) 2.77 -24.0 -27.8 -28.3 -28.8 0.82", "O 77 (In2Ga) 2.81 2.98 3.23 2.99 3.40 0.92", "In 24 (5 O) 2.90 198 156 155 167 0.33", "O 152 (In2Zn, was In3Zn) 2.98 -2.24 -2.56 2.32 -2.79 0.99", "O 78 (In3Zn) 3.00 -3.41 -2.41 -2.24 -2.56 0.34", "O 146 (In3) 3.05 3.60 3.68 -3.41 3.94 0.97", "In 17 (5 O, was 6 O) 3.22 149 394 390 414 0.69", "O 157 (In3Zn) 3.27 -3.07 -3.64 -3.40 -3.86 0.29", "O 117 (In3Ga) 3.33 3.53 2.13 2.02 2.23 0.97", "In 16 (5 O) 3.42 74 -175 -174 -188 0.26", "In 25 (5 O) 3.48 314 -317 -314 -336 0.98", "O 93 (In3Zn) 3.52 3.23 3.10 2.94 3.24 0.70", "O 107 (InGa2) 3.60 5.24 5.00 4.75 5.16 0.44", "O 131 (In3) 3.68 3.06 -1.90 -1.78 -2.01 0.97", "O 114 (In3Zn) 3.76 -1.85 1.59 1.53 -1.60 0.98", "O 105 (In3Ga) 3.77 2.83 2.62 2.43 2.78 0.40", "O 130 (In3Ga) 3.88 2.67 2.84 2.73 2.95 0.63"]}, "run_times": ["r²SCAN ground state, with core levels and field gradients, in VASP, 2 runs (171 to 172 atoms): 655 to 719 s each on 16 vCPUs (AMD EPYC, Intel Xeon).", "LAK ground state, with core levels and field gradients, in VASP (172 atoms): 789 s on 16 vCPUs (AMD EPYC).", "HSE06 ground state, with core levels and field gradients, in VASP (172 atoms): 4,857 s on 16 vCPUs (AMD EPYC)."]}